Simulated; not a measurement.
{"formula": "Bi3B7O12", "space_group": "P-1", "property": "refractive index and optical absorption", "method": {"name": "r²SCAN with spin–orbit coupling, by independent particles, with the shift that would give HSE06's gap without the coupling, and without excitons, local fields or phonons", "program": "dft", "known_error": "In our tests it missed 15 measured gaps of compounds of Tl, Pb or Bi by 0.4 eV on average, mostly too low, and eight refractive indices were 4% too high."}, "notes": ["Each transition is smeared by 0.1 eV, which limits how well an onset is placed.", "The remaining notes are on the crystal's structure and ground state.", "The ground state's band edges weren't searched for again with spin–orbit coupling, so its gap with that may be too wide. The ground state's two gaps alone don't show whether spin–orbit coupling has inverted the bands.", "With spin–orbit coupling a gap in r²SCAN is usually too narrow, unless the bands are inverted, so it needn't be nearer the real one than the gap without."], "caution": "Some of these results are doubtful; see the notes after them.", "structure": {"cell": {"a": 6.963, "b": 9.185, "c": 9.369, "alpha": 96.54, "beta": 104.03, "gamma": 98.04}, "sites": [["Bi", "2i", 0.0163, 0.3427, 0.0107], ["Bi", "2i", 0.1311, 0.053, 0.1821], ["Bi", "2i", 0.3312, 0.7827, 0.2559], ["B", "2i", 0.1377, 0.7134, 0.5123], ["B", "2i", 0.1441, 0.2498, 0.7], ["B", "2i", 0.206, 0.3106, 0.4651], ["B", "2i", 0.2952, 0.5267, 0.7993], ["B", "2i", 0.3176, 0.0646, 0.8604], ["B", "2i", 0.4114, 0.8033, 0.9001], ["B", "2i", 0.4932, 0.6767, 0.6711], ["O", "2i", 0.0064, 0.3365, 0.4182], ["O", "2i", 0.0714, 0.7621, 0.3757], ["O", "2i", 0.1583, 0.1182, 0.7757], ["O", "2i", 0.1986, 0.3889, 0.8155], ["O", "2i", 0.2589, 0.2498, 0.593], ["O", "2i", 0.2704, 0.6559, 0.8815], ["O", "2i", 0.2889, 0.916, 0.8596], ["O", "2i", 0.3255, 0.3382, 0.375], ["O", "2i", 0.3382, 0.7233, 0.5567], ["O", "2i", 0.4144, 0.5348, 0.707], ["O", "2i", 0.447, 0.2099, 0.1888], ["O", "2i", 0.4845, 0.1664, 0.9382]], "relaxed_in": "r²SCAN", "starting_structure": "a calculated one from the Alexandria database"}, "values": {"refractive_index_at_long_wavelengths": 2.63, "electronic_permittivity": 7.22, "refractive_index_at_589_nm": 2.07, "refractive_index_at_589_nm_by_polarisation": {"at 43° from b": 1.49, "at 36° from a": 2.03, "at 47° from b": 2.7}, "birefringence_at_long_wavelengths": 1.32, "birefringence_at_589_nm": 1.211, "abbe_number": null, "onset_of_direct_absorption_at_1_per_μm_eV": 0.74, "onset_above_band_gap_eV": 0.03, "onset_of_direct_absorption_at_10_per_μm_eV": 1.65, "direct_absorption_at_589_nm_per_μm": 7.4, "efficiency_of_an_ideal_solar_cell_0.5_μm_thick_by_direct_absorption_percent": 22.7}, "ground_state": {"method": "r²SCAN", "program": "dft", "energy_above_hull_meV_per_atom": 89, "magnetic_order": "none"}, "notes_on_the_results": {"notes": ["Every transition is moved up by 0.38 eV, which without the coupling would make the least direct gap 1.32 eV, as in HSE06. The coupling narrows r²SCAN's least direct gap by 0.58 eV, to 0.36 eV, which the shift makes 0.74 eV. It narrows r²SCAN's band gap by 0.30 eV, and the same change turns the 1.00 eV in HSE06 into 0.71 eV.", "The absorption at 589 nm is rough: near that height above the edge, a sum on this k-mesh without the coupling is up to 20% off the converged absorption. The absorption that is given below without the coupling is the converged one.", "Some polarisation reaches 1 per μm at 0.74 eV, and at 1.70 eV all of them do, a spread of 0.97 eV. The first polarisation lies at 3° from b and the last at 34° from a, 90° apart.", "Up to 8 eV, the mean ε₂, smoothed by 0.1 eV, has 5 peaks, of which the lowest in energy and the most prominent are 4.0 at 1.0 eV, 5.1 at 1.8 eV, 4.8 at 3.0 eV and 3.4 at 4.5 eV.", "Light of 589 nm lies above the direct gap, so the index there is the real part of a complex one, which we haven't tested and which can change fast with the wavelength. The mean index rises by 0.1046 from 656 to 486 nm, for an Abbe number of 10.4, which doesn't count, since the crystal absorbs at or near those wavelengths.", "The mean indices, the absorption, its onsets and the efficiency are from n and k averaged over the three principal polarisations, whose permittivities are the eigenvalues of the complex tensor. The electronic permittivity is the mean of those eigenvalues in the static limit, and so needn't be the mean index squared. At 589 nm the three polarisations have indices of 1.50, 2.03 and 2.70, and coefficients 4πk/λ of 17, 0.36 and 5.4 per μm. The onsets that are given for single polarisations are for linear ones, which needn't be these. Where the polarisations differ much, a real film or powder can be far from their mean, depending on its grains' size and orientation.", "Sunlight (AM1.5G) offers 60.4 mA/cm² above the band gap of 0.71 eV, of which a film 500 nm thick on a mirror, with no reflection at its front, absorbs 57.5. With only the radiative loss of a perfect absorber with that gap, a film's efficiency would be 22.7%. That is as uncertain as the absorption near the edge.", "Without the coupling, by the same functional and shift, absorption would reach 1 per μm at 1.39 eV, which is 0.39 eV above its band gap of 1.00 eV; the spread between polarisations would be 0.78 eV; at 589 nm the absorption would be 9.1 per μm and the index 3.14; a film's efficiency would be 21.5%.", "The shift exceeds the unshifted direct gap with the coupling, so the strength of the absorption near the edge is uncertain.", "HSE06's own gap with the coupling is 0.49 eV, where this spectrum takes 0.71.", "The remaining notes are on the crystal's structure and ground state.", "At its size, the gap in r²SCAN is typically 20 to 40% too narrow, by our tests, and can be under half the real one."]}, "run_times": {"this_property": ["HSE06 single point with band energies (44 atoms, 24 k-points, bands at 6 k-points): 54 s on 32 vCPUs (Intel Xeon).", "r²SCAN+SOC single point with band energies (44 atoms, 36 k-points, with a search for the band edges over many further k-points): 69 s on 16 vCPUs (Intel Xeon).", "r²SCAN+SOC ground state and band symmetries (44 atoms, 4×4×4 k-mesh): 13 min on 16 vCPUs (Intel Xeon).", "r²SCAN+SOC single point with independent-particle optics (44 atoms, 24 k-points, 192-point k-mesh for the optics, 526 bands): 15 min on 16 vCPUs (Intel Xeon).", "r²SCAN single point with independent-particle optics, 2 runs (44 atoms, 263 bands): 72 s (72 k-points, 36-point k-mesh for the optics, k·p interpolation between the k-points) and 73 s (24 k-points, 192-point k-mesh for the optics) on 16 vCPUs.", "Together these used 8.8 vCPU-hours."]}}